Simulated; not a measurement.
{"material": "amorphous Hf₆₈Al₁₇Si₁₅ oxynitride with 50% N", "nominal_atomic_percent": {"Al": 6.71, "Hf": 26.86, "N": 30.25, "O": 30.25, "Si": 5.92}, "how_its_cells_were_made": "The learned potential PET-MAD-S 1.6 cooled 6 melts of about 102 atoms (starting temperature 4300 to 4500 K) at 94 to 98 K/ps, with its pressure corrected to DFT's, to 45% of their starting temperature, and then to 300 K in a few ps. VASP, in r²SCAN+rVV10 without spin, then relaxed each glass's atoms and volume at 0 K. Springs kept the hot anions from pairing. So fast a quench leaves more disorder than a real glass has, and the composition may really crystallise or unmix.", "cell": "Number 6 of 6. One cell's values scatter about the glass's.", "atoms_in_the_cell": {"Al": 7, "Hf": 27, "N": 31, "O": 30, "Si": 6}, "structure": {"method": "A learned potential's quench, last relaxed in r²SCAN+rVV10 by our DFT code.", "cubic_cell_side_angstrom": 10.767, "positions_angstrom": {"Al": [[9.26, 6.02, 5.48], [0.12, 8.11, 6.62], [8.02, 9.64, 2.42], [4.94, 3.51, 5.11], [3.13, 8.56, 5.76], [7.78, 1.4, 4.36], [5.53, 2.42, 10.06]], "Hf": [[0.07, 5.35, 8.73], [9.93, 7.62, 0.43], [9.94, 9.81, 8.86], [1.58, 0.68, 6.86], [1.97, 3.87, 3.28], [2.39, 6.24, 0.98], [8.03, 6.82, 3.03], [4.16, 1.55, 2.65], [2.22, 8.3, 8.96], [8.03, 8.93, 5.75], [8.37, 4.5, 10.76], [10.56, 3.04, 6.0], [7.5, 4.81, 7.38], [4.88, 8.38, 0.2], [5.26, 8.95, 3.16], [4.84, 10.04, 7.91], [4.94, 5.44, 9.87], [5.45, 6.82, 6.33], [0.01, 1.14, 3.27], [0.74, 2.73, 0.56], [4.23, 6.13, 3.47], [7.11, 1.45, 7.31], [5.87, 4.13, 2.01], [0.47, 8.09, 3.59], [7.17, 10.53, 10.28], [7.54, 7.61, 8.77], [1.18, 9.88, 1.26]], "N": [[6.4, 9.56, 1.31], [4.44, 7.79, 4.74], [7.25, 8.67, 3.85], [0.78, 9.98, 3.28], [5.95, 5.88, 8.09], [0.03, 1.81, 7.69], [3.28, 10.32, 6.27], [0.62, 9.03, 10.17], [8.15, 3.54, 1.97], [9.76, 7.72, 5.08], [0.0, 3.21, 2.57], [2.19, 1.76, 10.12], [7.49, 6.25, 5.9], [9.15, 8.52, 7.52], [9.94, 3.27, 10.04], [9.4, 8.4, 2.23], [6.28, 5.84, 2.95], [3.53, 10.0, 9.57], [4.45, 10.64, 3.77], [5.9, 0.98, 8.86], [4.2, 3.81, 3.3], [8.66, 0.68, 8.95], [6.36, 2.06, 3.17], [4.08, 7.72, 1.96], [3.36, 7.0, 10.04], [9.07, 2.72, 4.61], [8.68, 5.79, 9.04], [6.41, 4.0, 10.55], [8.62, 0.63, 2.82], [8.58, 8.85, 10.15], [4.63, 1.57, 0.61]], "O": [[0.17, 0.83, 1.15], [8.07, 0.28, 5.75], [1.52, 8.05, 5.4], [5.64, 0.43, 6.29], [0.86, 9.61, 7.49], [3.01, 10.57, 1.27], [6.19, 6.92, 10.52], [4.19, 3.5, 9.25], [0.86, 7.0, 7.86], [1.65, 4.11, 8.74], [6.06, 9.1, 9.29], [8.41, 2.98, 7.87], [0.51, 6.12, 10.5], [9.87, 4.92, 6.71], [3.97, 2.04, 5.11], [8.72, 6.09, 1.18], [1.89, 4.27, 1.12], [2.89, 2.0, 7.55], [9.33, 5.32, 3.81], [2.2, 5.94, 3.14], [4.59, 5.2, 5.49], [4.3, 5.21, 1.09], [6.36, 3.17, 6.31], [3.75, 8.06, 7.41], [0.75, 1.3, 5.19], [2.15, 1.89, 2.75], [6.42, 8.63, 6.96], [7.38, 1.51, 0.46], [1.23, 3.99, 5.12], [1.08, 7.75, 1.65]], "Si": [[3.39, 0.63, 10.65], [7.63, 1.86, 2.0], [9.56, 2.14, 8.79], [2.69, 2.87, 8.89], [9.31, 3.74, 3.21], [4.31, 0.48, 5.32]]}}, "density": {"method": "The volume that VASP's r²SCAN+rVV10 gave after the learned potential's quench.", "known_error": "It was 4% from the measured density (root mean square) in 45 oxide glasses and dense films.", "g_per_cm3": 8.1}, "thermal_conductivity": {"method": "Calculated by the harmonic theory of Allen and Feldman, in r²SCAN+rVV10 without spin, by our plane-wave PAW DFT code. That relaxed the cell's atoms again at its volume, to 0.003 eV/Å, and found its force constants by perturbation theory, at 500 eV and Γ. They were interpolated to 4×4×4 wavevectors, with the long-ranged forces of the Born charges. A mode's diffusivity sums its couplings to the others by the heat flux, and we gave that sum's delta function a Gaussian's standard deviation of 1.3 meV, which is four spacings of the lower half of the modes. The modes have Bose–Einstein statistics, and the structure is frozen at every temperature. Anharmonicity, the long free paths of sound waves, any electrons' heat and a film's interfaces are left out.", "known_error": "It usually reads low, and it failed its check on films. For about 55 bulk oxide glasses at room temperature, it gave a median 0.8 of the measured value, and 0.65 to 1.1 for eight in ten. About a quarter of those were measured as diffusivities, which we multiplied by our own heat capacities. For 19 oxide and nitride films the median was 0.8 too, but that range was 0.5 to 1.6, and it predicted the changes between one laboratory's films no better than assuming none. In–Zn and In–Ga–Zn oxides read 0.45 to 0.75, and no oxide of Hf or Zr could be checked. Other temperatures are nearly unchecked, and the cold values can be much lower still, as Si₃N₄'s was at 100 K.", "at_300_k_w_per_m_k": 0.72, "along_x_y_and_z_at_300_k_w_per_m_k": [0.695, 0.712, 0.753], "by_temperature_w_per_m_k": {"100 K": 0.334, "150 K": 0.466, "200 K": 0.573, "250 K": 0.657, "300 K": 0.72, "400 K": 0.803, "500 K": 0.851, "600 K": 0.88}}, "dielectric_response": {"method": "Perturbation theory in r²SCAN+rVV10 by our DFT code, on a shifted 2×2×2 mesh, with the ions' part from the harmonic modes at Γ. One soft mode can dominate that part in a cell.", "known_error": "These weren't themselves checked against measurements. In 356 oxide cells both constants were a median 2% above those of a method in VASP, whose static constant erred by about 25% against measured oxides. That one was 1.6 to 1.8 times too high for five of nine films with much La or Zr, and only 0.4 to 0.6 of the four highest measured constants, those of Nb₂O₅, SrTa₂O₆, LaLuO₃ and a bismuth borate.", "electronic_dielectric_constant": 5.16, "static_dielectric_constant": 18.3, "mean_born_charges_e": {"Al": 2.89, "Hf": 4.73, "N": -3.02, "O": -2.5, "Si": 3.47}}, "run_times": ["r²SCAN+rVV10 relaxation, perturbation theory with a field and Allen–Feldman sums in our DFT code (101 atoms): 897 s on 16 vCPUs (AMD EPYC)."]}